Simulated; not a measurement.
{"series": "N vacancy at the dislocations of AlN", "what_changes": "the dislocation", "about": "These values are gathered from the members' own records, and the series may have further members that aren't given here. A pair of members is compared in the methods that have both. The methods disagree on it if two put it in opposite orders, each by more than any stated margin, and it's otherwise too close to tell if one is within that margin. Signs are counted likewise. A percentage is null where the mean size is within the margin. Agreement between methods doesn't show that they're right.", "quantities": [{"quantity": "the binding energy at the best place found, with the Fermi level at mid-gap unless a note says otherwise, in eV (positive for attraction)", "methods_and_checks": ["Plane-wave PAW DFT, on periodic arrays of dislocations 1 to 4 nm apart. r²SCAN relaxed the structures, and the other methods are single points. This kind of calculation missed its small check against measurements. In Si, r²SCAN binds neutral O 44% and neutral B 90% more strongly than measured, and neutral Au 53% more weakly, though measurements average over sites. A weaker check of sites, mostly against images of nitride alloys, passed with 9 of 10: in eight cases in GaN, AlN and diamond (four from one experiment) r²SCAN puts the solute on the observed side of the core, as its size alone would, and in GaN it picks the dislocation that gathers more Al, but not the one that gathers more Mg. Binding energies in other hosts, and the charge levels, are unchecked."], "members": [{"member": "perfect basal screw dislocation (shuffle set)", "note": "Its charge is +1 at the core and +1 in the perfect crystal.", "r²SCAN": 1.28, "HSE06": 1.24, "dielectric-dependent r²SCAN hybrid": 1.34}, {"member": "threading edge (a-type) dislocation (4 ring)", "note": "Its charge is +1 at the core and +1 in the perfect crystal. Its record lists doubts.", "r²SCAN": 2.37, "HSE06": 2.35, "dielectric-dependent r²SCAN hybrid": 2.51}, {"member": "threading screw (c-type) dislocation", "note": "Its charge is +1 at the core and +1 in the perfect crystal.", "r²SCAN": 3.65, "HSE06": 3.58, "dielectric-dependent r²SCAN hybrid": 3.71}, {"member": "threading mixed (a+c) dislocation", "note": "Its charge is +1 at the core and +1 in the perfect crystal. Its record lists doubts.", "r²SCAN": 2.7, "HSE06": 2.66, "dielectric-dependent r²SCAN hybrid": 2.73}], "agreement": {"margin": 0.03, "all methods": {"on_each_member's_sign": {"agree": 4, "disagree": 0}, "on_each_pair's_order": {"agree": 6, "disagree": 0}}, "HSE06 against r²SCAN": {"on_each_member's_sign": {"agree": 4, "disagree": 0}, "on_each_pair's_order": {"agree": 6, "disagree": 0}, "mean_difference": -0.0425, "mean_absolute_difference_as_percent_of_the_mean_size": 1.7, "mean_absolute_difference_in_changes_between_members_as_percent_of_their_mean_size": 2.0}, "dielectric-dependent r²SCAN hybrid against r²SCAN": {"on_each_member's_sign": {"agree": 4, "disagree": 0}, "on_each_pair's_order": {"agree": 6, "disagree": 0}, "mean_difference": 0.0725, "mean_absolute_difference_as_percent_of_the_mean_size": 2.9, "mean_absolute_difference_in_changes_between_members_as_percent_of_their_mean_size": 4.4}}}]}